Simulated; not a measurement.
{"formula": "PaFe4P12", "space_group": "Im-3", "property": "effective masses", "method": {"name": "r²SCAN without spin–orbit coupling or phonons, as the bare bands' conductivity masses, averaged over each edge's carriers at 300 K", "program": "The DFT code and BoltzTraP2 26.3.1"}, "notes": ["The distance to the next band is the least at one k-point, among the states within 0.1 eV of the edge.", "The masses are averaged over magnetic domains.", "A density-of-states mass is that of one band with both spins which would hold as many carriers.", "The moments are held in their order, which a real crystal may have lost at 300 K. Another order, even of nearly the same energy, can halve or double a heavy mass.", "In reality an actinide's 5f bands are much changed by spin–orbit coupling and by correlation, which are left out, so the figures for any edge that is made of them are only a rough guide.", "Coordinates of k are in the reciprocal axes of the conventional cell.", "The remaining notes are on the crystal's structure and ground state.", "Few compounds of Pa have been made, so a missing competing phase is likelier than usual.", "A partly filled 5f shell has several states in r²SCAN, and a calculation can end in one that is up to 0.1 eV per atom above the lowest, with another gap and another ranking of the magnetic orders.", "The ground state's two gaps alone don't show whether spin–orbit coupling has inverted the bands.", "r²SCAN can choose the wrong magnetic order, or give one to a crystal that really has none."], "caution": "Some of these results are doubtful; see the notes after them.", "structure": {"cell": {"a": 7.755}, "sites": [["Pa", "2a", 0, 0, 0], ["Fe", "8c", 0.25, 0.25, 0.25], ["P", "24g", 0, 0.1511, 0.3501]], "relaxed_in": "r²SCAN", "starting_structure": "a calculated one from the Alexandria database"}, "values": {"electron_mass_mₑ": 3.4, "electron_density_of_states_mass_mₑ": 5.8, "effective_density_of_conduction_states_at_300_K_per_cm3": 3.5e+20, "conduction_bottom_at": "near k = (0.56, 0, 0.32)", "distance_to_the_next_conduction_band_of_its_spin_eV": 0.0, "distance_to_the_conduction_bottom_of_the_other_spin_eV": 0.14, "hole_mass_mₑ": 2.4, "hole_density_of_states_mass_mₑ": 1.7, "effective_density_of_valence_states_at_300_K_per_cm3": 5.3e+19, "valence_top_at": "N", "distance_to_the_next_valence_band_of_its_spin_eV": 1.01, "distance_to_the_valence_top_of_the_other_spin_eV": 0.73}, "ground_state": {"method": "r²SCAN", "program": "dft", "energy_above_hull_meV_per_atom": 0, "magnetic_order": "ferromagnetic", "kind_of_order_is_decided_in_this_method": false}, "notes_on_the_results": {"notes": ["HSE06 puts the conduction bottom at N, so the electrons' masses may differ from these.", "HSE06 puts the valence top at Γ, so the holes' masses may differ from these.", "The gap of these bands, 0.17 eV, is well under HSE06's, 1.11, so their edges may be other states than the real ones, or have other shapes.", "The remaining notes are on the crystal's structure and ground state.", "The ground state's moments on protactinium are the spins alone, without the orbital moments that spin–orbit coupling brings. The real moments on protactinium, and their order, may be quite different, or they may vanish.", "A distortion to a lower symmetry shifts atoms by up to 0.01 Å, which is averaged out in the structure that is given.", "In r²SCAN, a gap as narrow as this crystal's is often half the real one, or less."], "on_the_method": {"known_error": "We have no test on magnets or on bands as narrow as its electrons', whose masses depend strongly on the functional, and whose real carriers often hop as small polarons."}}, "run_times": {"this_property": ["r²SCAN single point with band energies, 7 runs (17 atoms, 180 k-points, spin-polarised): from 16 s (bands at 1 k-point) to 97 s (bands at 320 k-points) on 16 vCPUs, summing to 5.0 min.", "BoltzTraP2, band interpolation and Boltzmann transport (17 atoms, 10 bands, 748 irreducible k-points): 33 s on 4 vCPUs (Intel Xeon).", "Together these used 83 vCPU-minutes."]}}